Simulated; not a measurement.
{"formula": "Au2InSb", "space_group": "Pm", "property": "optical response and colour of a metal", "method": {"name": "r²SCAN", "program": "dft", "known_error": "In our tests on 21 metals, its reflectance near 633 nm missed the measured one by 4 percentage points in the median, but by 19 to 28 in copper, TiN and AuAl₂, and in an earlier test by 38 in VN."}, "notes": ["The spectrum is that of independent particles, without local fields or spin–orbit coupling. The free electrons' damping isn't calculated, but taken as 0.1 eV. The transitions between bands are smeared by 0.1 eV, and their lifetimes, which would smooth peaks and dips, are left out.", "A reflectance is a flat surface's at normal incidence, and the colour is that of its mirror reflection in daylight. They and ε are means over polarisations. The film is free-standing and has that mean ε, and the sunlight is AM1.5G. The sphere is far smaller than the wavelength, and a value for a range is a mean over photon energy.", "r²SCAN puts the filled d bands of Au too high, so any transitions from them begin too low, in a true metal by some tenths of an eV.", "The lowest plasmon is taken as the first energy at which ε₁ rises through zero with an ε₂ under 2, or under 5 if that zero is sharp. The strongest peak of energy loss can lie far higher. Over 8 eV ε₁ often grazes zero, so the plasmon can be many eV wide, and another zero could have counted. Its energy hasn't been tested against measurement."], "values": {"unscreened_plasma_energy_of_free_electrons_eV": 7.42, "least_unscreened_plasma_energy_over_polarisations_eV": 6.58, "polarisation_of_plasmon_and_onset": "in the direction in which the crystal conducts best", "lowest_plasmon_eV": 11.1, "interband_onset_eV": null, "reflectance_percent": {"450 nm": 76, "550 nm": 76, "633 nm": 79, "650 nm": 80}, "permittivity_at_633_nm": {"ε1": -25, "ε2": 21}, "interband_ε2": {"0.5 eV": 76, "0.75 eV": 74, "1 eV": 62, "1.25 eV": 44, "1.5 eV": 42, "2 eV": 19, "3 eV": 8.7, "5 eV": 3.9}, "plasmonic_quality_−ε1/ε2_at_633_nm": 1.2, "colour_CIELAB": {"L*": 90, "a*": 1, "b*": 0, "C*": 2}, "sunlight_absorbed_by_an_opaque_piece_percent": 21, "daylight_through_a_10_nm_film_percent": 17, "width_of_hyperbolic_range_eV": 0.0, "absorption_of_a_small_sphere_in_water_um2_per_um3": {"400 to 700 nm": 9.5, "700 to 1350 nm": 2.1}, "mean_interband_ε2_from_800_to_2500_nm": 59}, "structure": {"cell": {"a": 4.158, "b": 3.896, "c": 5.609, "beta": 103.61}, "sites": [["Au", "1a", 0, 0, 0], ["Au", "1b", 0.3376, 0.5, 0.3968], ["In", "1a", 0.8559, 0, 0.4842], ["Sb", "1b", 0.4761, 0.5, 0.9133]], "relaxed_in": "r²SCAN", "starting_structure": "a calculated one from the Alexandria database"}, "ground_state": {"method": "r²SCAN", "program": "dft", "energy_above_hull_meV_per_atom": 43, "magnetic_order": "none"}, "notes_on_the_results": {"notes": ["The free electrons' plasma energy is 7.42 eV (7.9 at 29° from a, 7.7 along b and 6.6 at 43° from c). The plasmon is given for light polarised in the direction in which the crystal conducts best. With the transitions between bands, the lowest plasmon lies at 11.10 eV, where that polarisation's ε₁ rises through zero and ε₂, with the free electrons' part, is 1.2.", "Up to 8 eV, the mean ε₂ of the transitions between bands has a local peak of 78 at 0.6 eV. For light polarised in the direction in which the crystal conducts best, the ε₂ of the transitions between bands is already over 1 at 0.3 eV, the lowest energy that is looked at, so no onset is given. A clear window, in which it stays under 1 just above the plasmon, is looked for only where the plasmon lies under 5 eV.", "At 633 nm, depending on the polarisation, the reflectance runs from 74 to 83%, a contrast of 9 points.", "The absorption of a small sphere of it in water has no strong, clear peak between 0.5 and 5 eV, but rises to 135 μm² per μm³ by 5 eV. The sphere's plasmon needs ε₁ near −3.5 and a small ε₂.", "The remaining notes are on the crystal's structure and ground state.", "The crystal lies 43 meV per atom above another structure of this formula, one built by analogy with a form of Pt₂InSb, in space group P-6m2."]}, "run_times": {"this_property": ["r²SCAN single point with independent-particle optics (4 atoms, 672 k-points, 336-point k-mesh for the optics, 61 bands, k·p interpolation between the k-points): 77 s on 4 vCPUs (Intel Xeon)."]}}